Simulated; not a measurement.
{"formula": "TaNb4Mo5", "space_group": "P4/mmm", "property": "surface energy and work function", "of": {"face": "(0 0 1)", "terminations": ["half a plane of Nb, with Mo at 1.60 Å and Ta at 3.21 Å beneath it as cut", "half a plane of Nb, with Mo at 1.61 Å, Nb at 3.22 Å, Mo at 4.83 Å, Nb at 6.44 Å, Mo at 8.05 Å and Nb at 9.66 Å beneath it as cut"]}, "method": {"name": "r²SCAN on a slab", "program": "dft", "known_error": "In our r²SCAN tests, work functions were 0.2 eV too low on average and up to 0.7 (37 faces of 16 crystals), and five elements' mean surface energies within 21% of measurement; compounds' are untested."}, "notes": ["The surface stress is rough: in our test on one face of a metal, it went from 0.8 to 1.9 N/m with the mesh and the thickness.", "The cut leaves half of one plane on each side, and a face that ends in a whole plane can have very different values.", "The cut breaks 38.7 Nb–Mo (2.78 to 2.79 Å), 14.5 Nb–Nb (3.22 Å), 9.7 Mo–Mo (3.22 Å) and 4.8 Ta–Nb (3.21 Å) bonds per nm², for the two new faces together.", "The slab's two sides differ, so its energy and stress are their means, and any pair of numbers is in the order of the terminations.", "The slab is bare and stoichiometric. A learned potential (PET-OMat) chose its cut and starting positions, from which r²SCAN relaxed it, with its middle held. A reconstruction may have been missed, and no other thickness was tried.", "The values leave out spin–orbit coupling."], "values": {"mean_surface_energy_J_per_m2": 3.4, "work_function_eV": [3.53, 3.52], "mean_tensile_surface_stress_averaged_over_directions_N_per_m": 2.4, "outer_atoms_move_out_from_slab_middle_A": [{"Nb": -0.28}, {"Nb": -0.28}]}, "structure": {"cell": {"a": 3.217, "c": 16.087}, "sites": [["Ta", "1a", 0, 0, 0], ["Nb", "2g", 0, 0, 0.1998], ["Nb", "2g", 0, 0, 0.4], ["Mo", "1d", 0.5, 0.5, 0.5], ["Mo", "2h", 0.5, 0.5, 0.1001], ["Mo", "2h", 0.5, 0.5, 0.3]], "relaxed_in": "r²SCAN", "starting_structure": "a calculated one from the Alexandria database", "slab": {"atoms": 20, "thickness_A": 16.1, "surface_cell": {"a": 3.22, "b": 6.43, "gamma": 90.0}}}, "ground_state": {"method": "r²SCAN", "program": "dft", "energy_above_hull_meV_per_atom": 2, "magnetic_order": "none"}, "notes_on_the_results": {"notes": ["Another cut of this face gives 3.43 J/m², as the mean of its two sides."]}, "run_times": {"this_property": ["The learned potential PET-OMat, first guess at the structure, which DFT may not use (10 atoms): 6 s on 4 vCPUs (Intel Xeon).", "The learned potential PET-OMat, screening and relaxations of candidate slabs, 4 runs (at most 112 atoms): from 31 s (1 face) to 2.8 min (15 faces) on 16 vCPUs, summing to 4.5 min.", "r²SCAN relaxation in a fixed cell, 4 runs (cell with vacuum): from 9 s (10 atoms, 144 k-points, 4 steps) to 1.8 min (20 atoms, 72 k-points, 5 steps) on 16 vCPUs, summing to 4.3 min.", "r²SCAN single point, 7 runs: from 11 s (10 atoms, 1,445 k-points) to 63 s (40 atoms, 68 k-points, cell with vacuum) on 16 vCPUs (AMD EPYC), summing to 3.3 min.", "r²SCAN single point (10 atoms, 289 k-points, cell with vacuum): 26 s on 4 vCPUs (Intel Xeon).", "Together these used 3.3 vCPU-hours.", "These runs were for 4 cuts of its faces together."]}}